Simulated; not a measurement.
{"formula": "Ba2BiTaO6", "space_group": "R-3", "property": "elastic stiffness", "method": {"name": "r²SCAN, from the stresses under small strains with the atoms relaxed, at 0 K", "program": "dft", "known_error": "In our tests of r²SCAN on semiconductors and insulators without moments, the bulk modulus was typically 6% from the measured one (167 crystals), and the shear modulus 4%, mostly too high (57)."}, "notes": ["The values leave out spin–orbit coupling.", "The remaining notes are on the crystal's structure and ground state.", "With spin–orbit coupling a gap in r²SCAN is usually too narrow, so it needn't be nearer the real one than the gap without."], "caution": "Some of these results are doubtful; see the notes after them.", "values": {"bulk_modulus_GPa": null, "shear_modulus_GPa": null, "young_modulus_GPa": null, "poisson_ratio": null, "elastically_stable": null, "elastic_constants_GPa": null, "density_g_per_cm3": 8.01}, "structure": {"cell": {"a": 6.094, "c": 14.717}, "sites": [["Ba", "6c", 0, 0, 0.2511], ["Bi", "3a", 0, 0, 0], ["Ta", "3b", 0, 0, 0.5], ["O", "18f", 0.03, 0.4618, 0.2445]], "relaxed_in": "r²SCAN", "starting_structure": "a calculated one from the Materials Project"}, "ground_state": {"method": "r²SCAN", "program": "dft", "energy_above_hull_meV_per_atom": 10, "magnetic_order": "none"}, "notes_on_the_results": {"notes": ["A strain of about 1% moves atoms by up to 0.22 Å, too far for the stresses to be taken as linear in it, so there are no reliable elastic constants. The crystal is very soft along that motion, or unstable. Atoms of the site O move furthest, one of them roughly along [011], under the strain ε₁ = −1% (x along a and y in the plane of a and b).", "A linear fit to the stresses all the same gives, in GPa, C₁₁ = 158, C₁₂ = 150, C₁₃ = 109, C₃₃ = 176, C₄₄ = 36.6, C₁₄ = 6.4, C₁₅ = 26.6 (atoms relaxed under strains of about 1%, x along a and y in the plane of a and b). By those the crystal would be mechanically unstable. These numbers may be far off, and don't count as results.", "The remaining notes are on the crystal's structure and ground state.", "Without spin–orbit coupling, a wide gap in r²SCAN of an oxide of Bi is typically within about 10% of the measured edge of absorption."]}, "run_times": {"this_property": ["r²SCAN relaxation in a fixed cell for the elastic constants, 4 runs (10 atoms, 5×5×5 k-mesh): from 15 s (5 steps) to 23 s (6 steps) on 16 vCPUs (AMD EPYC), summing to 81 s."]}}